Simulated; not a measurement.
{"formula": "Rb4Au2BrCl", "space_group": "P2/m", "property": "relaxed structure and formation energy", "method": {"name": "r²SCAN+rVV10", "program": "our DFT code"}, "notes": ["A learned potential took the relaxation's first steps, and DFT finished it. No distortion of lower symmetry was looked for, except any that an order of spins or orbitals brings, so the crystal may be unstable against one.", "The values with spin–orbit coupling rest on a further run, with no atom moved. All the others leave it out. In our tests on six compounds, our DFT code and VASP differed by 0.01 eV per atom on average in the coupling's effect on the formation energy.", "The hull is built from a list of measured and predicted phases of these elements, in the same method. Most of those were relaxed by a learned potential and then loosely by DFT, which in a few left the potential's cell as it was.", "In our tests the cohesive energies of 22 transition metals missed by 0.4 eV per atom on average, and a compound carries its elements' errors in proportion.", "A label such as Rb1 counts that element's sites, in the structure's order.", "The formation energy is relative to bcc Rb, fcc Au, solid Br₂ and Cl₂ molecules.", "Our list of phases has no other structure of this formula, so none was compared.", "In our tests on compounds of Rh, Ir, Pd, Pt or Au with oxygen or a halogen, the gap in r²SCAN+rVV10 was typically 30 to 50% narrower than HSE06's, which may itself be too wide."], "values": {"formation_energy_eV_per_atom": -1.132, "energy_above_hull_meV_per_atom": 65, "cohesive_energy_eV_per_atom": 2.85, "band_gap_eV": 3.03, "gap_is_direct": false, "least_direct_gap_eV": 3.11, "density_g_per_cm3": 4.54, "volume_Å3_per_atom": 38.9, "magnetic_order": "none", "formation_energy_with_spin_orbit_eV_per_atom": -1.097, "band_gap_with_spin_orbit_eV": 2.99, "least_direct_gap_with_spin_orbit_eV": 3.05, "dimensions_of_bonding": 3, "is_polar": false, "nearest_neighbours_Å": {"Rb–Cl": 3.32, "Rb–Br": 3.38, "Rb–Au": 3.4}, "neighbours": {"Rb1": "1 Cl at 3.32 Å, 2 Br at 3.38 Å and 3 Au (2 at 3.40 and 1 at 3.46 Å)", "Rb2": "2 Cl at 3.32 Å, 1 Br at 3.38 Å and 3 Au (1 at 3.40 and 2 at 3.46 Å)", "Au1": "6 Rb at 3.46 Å [octahedron, angles 87 to 93°]", "Au2": "6 Rb at 3.40 Å [octahedron, angles 87 to 93°]", "Br": "6 Rb at 3.38 Å [BrRb₆ octahedron]", "Cl": "6 Rb at 3.32 Å [ClRb₆ octahedron]"}, "lowest_mixture_of_other_formulas": [{"formula": "RbAu", "space_group": "Cmcm", "share_of_atoms": 0.5, "formation_energy_eV_per_atom": -0.26, "structure_is_from": "Alexandria"}, {"formula": "RbBr", "space_group": "Pm-3m", "share_of_atoms": 0.25, "formation_energy_eV_per_atom": -1.985, "structure_is_from": "the Materials Project"}, {"formula": "RbCl", "space_group": "Pm-3m", "share_of_atoms": 0.25, "formation_energy_eV_per_atom": -2.282, "structure_is_from": "the Materials Project"}], "energy_above_that_mixture_meV_per_atom": 65}, "structure": {"cell": {"a": 8.243, "b": 4.756, "c": 8.399, "beta": 109.07}, "sites": [["Rb", "2m", 0.254, 0, 0.7433], ["Rb", "2n", 0.2597, 0.5, 0.261], ["Au", "1a", 0, 0, 0], ["Au", "1e", 0.5, 0.5, 0], ["Br", "1f", 0, 0.5, 0.5], ["Cl", "1g", 0.5, 0, 0.5]], "relaxed_in": "r²SCAN+rVV10", "before_relaxation": {"source": "a calculated one from the Alexandria database", "space_group": "P2/m", "cell": {"a": 8.512, "b": 4.908, "c": 8.634, "beta": 109.15}, "sites": [["Rb", "2m", 0.2533, 0, 0.7408], ["Rb", "2n", 0.2601, 0.5, 0.2631], ["Au", "1a", 0, 0, 0], ["Au", "1e", 0.5, 0.5, 0], ["Br", "1f", 0, 0.5, 0.5], ["Cl", "1g", 0.5, 0, 0.5]]}}, "notes_on_the_results": {"notes": ["The RbAu in the mixture lies 20 meV per atom below a measured form, which is in space group Pm-3m (COD 1517938).", "The RbBr in the mixture lies 3 meV per atom below its usual form, which is in space group Fm-3m (COD 9009737).", "The RbCl in the mixture lies 5 meV per atom below its usual form, which is in space group Fm-3m (COD 9009736).", "No moments survive from a start with parallel spins.", "The band gap is indirect, from a point near k = (0, 0.36, 0.5) to the zone-boundary point k = (0, 0, 0.5). The least direct gap lies at the zone-boundary point k = (0, 0, 0.5). Here k is in the reciprocal axes of the conventional cell."], "on_the_method": {"known_error": "On compounds with a large volume per atom in our tests, it missed measured formation enthalpies by 0.06 eV per atom and volumes by 1.7% on average. Its competing phases and elements may have used any of our builds. Put on one zero, their energies agreed within 0.13 meV per atom in nine of ten, but about one magnetic run in fifty ended in another state."}}, "run_times": {"relaxation_and_ground_state": ["The learned potential PET-MAD, first guess at the structure, which DFT may not use (8 atoms): 16 s on 4 vCPUs (AMD EPYC).", "Our DFT code, r²SCAN+rVV10 single point, 2 runs (8 atoms): 8 s (16 k-points) and 13 s (32 k-points, spin-polarised) on 4 vCPUs (Intel Xeon).", "Our DFT code, r²SCAN+rVV10 relaxation (8 atoms, 32 k-points, 6 steps): 20 s on 4 vCPUs (Intel Xeon).", "Our DFT code, r²SCAN+rVV10 relaxation (8 atoms, 120 k-points, 2 steps): 12 s on 16 vCPUs (Intel Xeon).", "Our DFT code, r²SCAN+rVV10 single point with band energies (8 atoms, 32 k-points, bands at 90 k-points): 4 s on 16 vCPUs (AMD EPYC).", "Our DFT code, r²SCAN+rVV10 single point with band energies (8 atoms, 32 k-points, bands at 45 k-points): 19 s on 4 vCPUs (Intel Xeon).", "Our DFT code, r²SCAN+rVV10+SOC single point with band energies (8 atoms, 16 k-points, bands at 13 k-points): 7 s on 16 vCPUs (Intel Xeon).", "Together these used 11 vCPU-minutes."]}}